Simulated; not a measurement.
{"formula": "Y6Ni2Ru", "space_group": "Immm", "property": "plasma frequency and Fermi velocity", "method": {"name": "r²SCAN", "program": "The DFT code and BoltzTraP2 26.3.1", "known_error": "In our tests on 28 metals, its plasma frequencies missed the measured ones by 13% in the median and were mostly too high, most of all in the magnets Fe and FeSn, at 1.7 and 2.6 times the measured."}, "notes": ["BoltzTraP2 interpolated the bands from 4331 irreducible k-points. The sums over the Fermi surface are at 300 K, without spin–orbit coupling. The plasma frequency is Drude's, unscreened. All electrons are taken to have one mean free path λ, which isn't calculated. Correlations that make electrons heavier are left out."], "structure": {"cell": {"a": 9.407, "b": 9.56, "c": 9.505}, "sites": [["Y", "8l", 0, 0.1887, 0.1728], ["Y", "8m", 0.3169, 0, 0.2679], ["Y", "8n", 0.3265, 0.2539, 0], ["Ni", "4e", 0.1597, 0, 0], ["Ni", "4i", 0, 0, 0.384], ["Ru", "2b", 0, 0.5, 0.5], ["Ru", "2d", 0.5, 0, 0.5]], "relaxed_in": "r²SCAN", "starting_structure": "a calculated one from the Alexandria database"}, "values": {"plasma_frequency_eV": 1.72, "rms_fermi_velocity_1e5_m_per_s": 1.73, "resistivity_times_mean_free_path_1e-16_ohm_m2": 31.7, "lowest_plasma_frequency_eV": 1.4, "highest_plasma_frequency_eV": 1.98, "resistivity_times_mean_free_path_along_best_axis_1e-16_ohm_m2": 24.8, "resistivity_times_mean_free_path_along_worst_axis_1e-16_ohm_m2": 41.3}, "ground_state": {"method": "r²SCAN", "program": "dft", "energy_above_hull_meV_per_atom": 48, "magnetic_order": "none"}, "notes_on_the_results": {"notes": ["The plasma frequency is 1.98 eV along b, 1.74 along c and 1.40 along a, with a root mean square of 1.72. On their own k-mesh, these sums have 0.90 states per eV and atom at the Fermi level.", "The resistivity times λ is 24.8 × 10⁻¹⁶ Ω m² along b, 33.2 along c and 41.3 along a, with a harmonic mean of 31.7."]}, "run_times": {"this_property": ["r²SCAN single point with band energies, 17 runs (18 atoms, 96 k-points): from 16 s (bands at 38 k-points) to 2.1 min (bands at 765 k-points) on 16 vCPUs, summing to 20 min.", "BoltzTraP2, band interpolation and Boltzmann transport, 5 runs (18 atoms, 11 bands): from 4 s (38 irreducible k-points) to 20 s (1,530 irreducible k-points) on 4 vCPUs (AMD EPYC), summing to 37 s.", "BoltzTraP2, band interpolation and Boltzmann transport (18 atoms, 11 bands, 4,331 irreducible k-points): 70 s on 32 vCPUs (AMD EPYC).", "Together these used 5.9 vCPU-hours."]}}